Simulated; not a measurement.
{"formula": "RbAg2Br6", "space_group": "C2/m", "property": "optical response and colour of a metal", "method": {"name": "r²SCAN+rVV10", "program": "dft", "known_error": "In our tests on 21 metals, its reflectance near 633 nm missed the measured one by 4 percentage points in the median, but by 19 to 28 in copper, TiN and AuAl₂, and in an earlier test by 38 in VN."}, "notes": ["The spectrum is that of independent particles, without local fields or spin–orbit coupling. The free electrons' damping isn't calculated, but taken as 0.1 eV. The transitions between bands are smeared by 0.1 eV, and their lifetimes, which would smooth peaks and dips, are left out.", "A reflectance is a flat surface's at normal incidence, and the colour is that of its mirror reflection in daylight. They and ε are means over polarisations. The film is free-standing and has that mean ε, and the sunlight is AM1.5G. The sphere is far smaller than the wavelength, and a value for a range is a mean over photon energy. The dip is the lowest clear local minimum from 390 to 750 nm, and its place is only rough.", "The lowest plasmon is taken as the first energy at which ε₁ rises through zero with an ε₂ under 2, or under 5 if that zero is sharp. The strongest peak of energy loss can lie far higher."], "caution": "Some of these results are doubtful; see the notes after them.", "structure": {"cell": {"a": 14.651, "b": 5.391, "c": 13.261, "beta": 144.44}, "sites": [["Rb", "2a", 0, 0, 0], ["Ag", "4i", 0.4093, 0, 0.6862], ["Br", "4i", 0.1253, 0, 0.3561], ["Br", "4i", 0.3429, 0, -0.0137], ["Br", "4i", 0.419, 0, 0.3562]], "relaxed_in": "r²SCAN+rVV10", "starting_structure": "a calculated one from the Alexandria database"}, "values": {"unscreened_plasma_energy_of_free_electrons_eV": 1.91, "least_unscreened_plasma_energy_over_polarisations_eV": 0.04, "polarisation_of_plasmon_and_onset": "in the direction in which the crystal conducts best", "lowest_plasmon_eV": 2.11, "interband_onset_eV": 1.03, "width_of_clear_window_above_plasmon_eV": 2.09, "reflectance_percent": {"450 nm": 10, "550 nm": 14, "633 nm": 19, "650 nm": 20}, "permittivity_at_633_nm": {"ε1": 1.6, "ε2": 1.7}, "dip_in_reflectance": {"wavelength_nm": 430, "reflectance_percent": 4}, "interband_ε2": {"0.5 eV": 2.4, "0.75 eV": 0.44, "1 eV": 1.2, "1.25 eV": 1.3, "1.5 eV": 3.2, "2 eV": 1.3, "3 eV": 0.54, "5 eV": 1.2}, "colour_CIELAB": {"L*": 46, "a*": 1, "b*": 12, "C*": 12}, "sunlight_absorbed_by_an_opaque_piece_percent": 76, "daylight_through_a_10_nm_film_percent": 77, "width_of_hyperbolic_range_eV": 1.02, "absorption_of_a_small_sphere_in_water_um2_per_um3": {"400 to 700 nm": 12, "700 to 1350 nm": 15}, "mean_interband_ε2_from_800_to_2500_nm": 1.4}, "ground_state": {"method": "r²SCAN+rVV10", "program": "dft", "energy_above_hull_meV_per_atom": 120, "magnetic_order": "none"}, "notes_on_the_results": {"notes": ["The free electrons' plasma energy is 1.91 eV (3.3 along b, 0.4 nearly perpendicular to the bc plane and 0.0 at 10° from c). The plasmon is given for light polarised in the direction in which the crystal conducts best. With the transitions between bands, the lowest plasmon lies at 2.11 eV, where that polarisation's ε₁ rises through zero and ε₂, with the free electrons' part, is 0.56.", "Up to 8 eV, the mean ε₂ of the transitions between bands has local peaks of 4.0 at 1.7 eV, 3.3 at 2.4 eV and 8.3 at 6.7 eV. For light polarised in the direction in which the crystal conducts best, the ε₂ of the transitions between bands first reaches 1 at 1.03 eV. It stays under 1 from the plasmon up to 4.20 eV, which is a clear window of 2.09 eV.", "At 633 nm, by axis, ε is −0.74 + 1.3i along b, 2.0 + 1.9i nearly perpendicular to the bc plane and 3.5 + 1.8i at 4° from c. Depending on the polarisation, the reflectance runs from 7 to 34%, a contrast of 27 points.", "Between 0.5 and 5 eV, a small sphere of it in water absorbs with its most prominent peak at 2.63 eV, where its cross-section for each volume is 26 μm² per μm³ and ε is −1.5 + 2.8i for the polarisation that absorbs most. The sphere's plasmon needs ε₁ near −3.5 and a small ε₂.", "From 0.3 eV, the lowest energy that is looked at, to 1.32 eV the crystal is hyperbolic: ε₁ is negative for one polarisation and positive for another, and in both larger in size than ε₂. The loss matters least at 0.73 eV, where ε is −16 + 2.8i along b and 3.5 + 0.10i at 15° from a. Its upper end is set by the negative ε₁, and just beyond it ε is −1.5 + 1.6i along b.", "r²SCAN+rVV10 puts the filled d bands of Ag too high, so any transitions from them begin too low, in a true metal by some tenths of an eV. Its free electrons move almost only along one direction. Such a metal often opens a gap by a Peierls distortion, which needs a larger cell or less symmetry than the relaxation allows.", "The remaining notes are on the crystal's structure and ground state.", "The crystal's relaxation moved far from the starting structure.", "By the formula's charges, there are holes on its Ag or its anions, which r²SCAN+rVV10 may spread too far. So the real crystal may have moments or a gap, as most other salts with such holes do in our calculations."]}, "run_times": {"this_property": ["r²SCAN+rVV10 single point with independent-particle optics (9 atoms, 200 k-points, 100-point k-mesh for the optics, 127 bands, k·p interpolation between the k-points): 44 s on 16 vCPUs (Intel Xeon)."]}}